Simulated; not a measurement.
{"formula": "Nb6WGa", "space_group": "Pm-3", "property": "orbital make-up of the electronic states", "method": {"name": "r²SCAN, with Löwdin's projections of the states", "program": "our DFT code", "known_error": "In our tests on 61 crystals, our DFT code and VASP agreed within 0.05 eV on a centre and 1 point on a share nine times in ten, but another choice of orbitals often changes a share by 10 to 60% of itself, and typically moves a centre by 0.1 eV, or by 0.3 for an early metal's d and 0.7 for a metal's p."}, "notes": ["Our DFT code projects the states on free atoms' orbitals, made orthogonal by Löwdin's method, and our own script averages over energy, so counts and shares are approximate.", "A shell's centre is the mean energy of the middle 80% of its filled states, over all its element's atoms, and its marks are the means around their 10% and 90% points. Its count includes its share of the bonds, so a formally empty shell has one too.", "Energies are from the Fermi level, and states are counted down to −17 eV. A shell may have gaps between its marks, so its centre is a mean and needn't be a level. Weight in a distant band can pull a mark far out, and the centre too.", "Densities of states are of both spins, and are converged to about 5%, except beside narrow peaks and in dips. Those at the Fermi level are averaged over about 0.1 eV, so beside a steep edge they take in its tail.", "The rest of the states lies in shells that aren't named, such as most elements' outer s, or in no orbital, as between the atoms. Most metals' empty p shells aren't projected on, so their neighbours' counts and shares take in part of that weight.", "These states are calculated without spin–orbit coupling, which would split W 5d."], "structure": {"cell": {"a": 5.186}, "sites": [["Nb", "6f", 0.2446, 0, 0.5], ["W", "1a", 0, 0, 0], ["Ga", "1b", 0.5, 0.5, 0.5]], "relaxed_in": "r²SCAN", "starting_structure": "a calculated one from the Alexandria database"}, "values": {"filled_shells": {"Nb 4d": {"electrons_per_atom": 4.2, "centre_eV": -1.9, "lower_mark_eV": -3.8, "upper_mark_eV": -0.4}, "W 5d": {"electrons_per_atom": 4.9, "centre_eV": -2.01, "lower_mark_eV": -3.6, "upper_mark_eV": -0.5}, "Ga 4s": {"electrons_per_atom": 1.0, "centre_eV": -7.01, "lower_mark_eV": -7.6, "upper_mark_eV": -4.0}, "Ga 4p": {"electrons_per_atom": 2.4, "centre_eV": -2.54, "lower_mark_eV": -4.3, "upper_mark_eV": -0.9}}, "states_at_the_fermi_level_per_eV_per_atom": 0.66, "mean_states_per_eV_per_atom_in_ranges_from_the_fermi_level": {"−1.5 to 0 eV": 1.14, "−0.3 to 0 eV": 0.76, "0 to 0.3 eV": 0.56, "0 to 1.5 eV": 0.64}, "shares_at_the_fermi_level_percent": {"Nb 4d": 75, "W 5d": 14, "Ga 4p": 2, "the rest": 9}, "states_at_the_fermi_level_per_eV_per_atom_of_its_element": {"Nb 4d": 0.67, "W 5d": 0.72, "Ga 4s": 0.024, "Ga 4p": 0.084}}, "ground_state": {"method": "r²SCAN", "program": "our DFT code", "energy_above_hull_meV_per_atom": 9, "magnetic_order": "none"}, "notes_on_the_results": {"notes": ["Within 1.5 eV of the Fermi level the density of states, per eV and atom and averaged over about 0.1 eV, is highest (1.47) at −1.00 eV. It stays above half of that from −2.63 to −0.12 eV, which reaches beyond those 1.5 eV. Within 1.5 eV of the Fermi level it is lowest (0.50) at +0.15 eV."]}, "run_times": {"this_property": ["Our DFT code, r²SCAN single point with density of states (8 atoms, 7×7×7 k-mesh, 13×13×13 k-mesh for the density of states): 21 s on 4 vCPUs (AMD EPYC)."]}}